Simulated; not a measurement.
{"formula": "YMo2SbO9", "space_group": "C2/c", "property": "effective masses", "method": {"name": "r²SCAN without spin–orbit coupling or phonons, as the bare bands' conductivity masses, averaged over each edge's carriers at 300 K", "program": "The DFT code and BoltzTraP2 26.3.1", "known_error": "We have no test on bands as narrow as its holes', whose masses depend strongly on the functional, and whose real carriers often hop as small polarons, while in our tests the electrons' masses of 12 semiconductors were 8% off HSE06's."}, "notes": ["A carrier's mass is the harmonic mean over directions.", "The distance to the next band is the least at one k-point, among the states within 0.1 eV of the edge.", "A density-of-states mass gives the effective density of states at 300 K, and can lie under the conductivity mass where a band isn't parabolic.", "Values are capped at 50 mₑ. A heavier mass is only rough, and the interpolation's noise can make it far too light.", "Coordinates of k are in the reciprocal axes of the conventional cell.", "The remaining notes are on the crystal's structure and ground state.", "In a wide-gap oxide of Ti, V, Nb, Ta, Mo or W, the gap in r²SCAN is typically 0 to 15% below the measured edge of absorption, by our tests."], "structure": {"cell": {"a": 12.914, "b": 14.119, "c": 10.712, "beta": 123.86}, "sites": [["Y", "4e", 0, 0.1258, 0.25], ["Y", "4e", 0, 0.6714, 0.25], ["Mo", "8f", 0.1533, 0.1067, 0.0267], ["Mo", "8f", 0.2464, 0.1879, 0.6957], ["Sb", "8f", 0.135, 0.4822, 0.5343], ["O", "8f", 0.0182, 0.4416, 0.6011], ["O", "8f", 0.0806, 0.0147, 0.899], ["O", "8f", 0.0831, 0.2141, 0.9341], ["O", "8f", 0.1176, 0.263, 0.2729], ["O", "8f", 0.1343, 0.0883, 0.176], ["O", "8f", 0.1402, 0.1648, 0.5046], ["O", "8f", 0.1791, 0.269, 0.7549], ["O", "8f", 0.1876, 0.4085, 0.9231], ["O", "8f", 0.2133, 0.4232, 0.2013]], "relaxed_in": "r²SCAN", "starting_structure": "a calculated one from the Materials Project"}, "values": {"electron_mass_mₑ": 2.7, "electron_masses_by_direction_mₑ": {"at 11° from [10−1]": 1.9, "along b": 3.4, "at 2° from [101]": 3.4}, "electron_density_of_states_mass_mₑ": 3.4, "effective_density_of_conduction_states_at_300_K_per_cm3": 1.5e+20, "conduction_bottom_at": "near k = (0.42, 0, 0.08)", "distance_to_the_next_conduction_band_eV": 0.03, "hole_mass_mₑ": 14, "hole_masses_by_direction_mₑ": {"at 17° from a": 7.2, "at 17° from the normal to the ab plane": 19, "along b": "over 50"}, "hole_density_of_states_mass_mₑ": 9.1, "effective_density_of_valence_states_at_300_K_per_cm3": 6.9e+20, "valence_top_at": "Γ", "distance_to_the_next_valence_band_eV": 0.0}, "ground_state": {"method": "r²SCAN", "program": "dft", "energy_above_hull_meV_per_atom": 0, "magnetic_order": "none"}, "notes_on_the_results": {"notes": ["Holes, whose edge lies at Γ: 7.21 mₑ at 17° from a, 18.8 at 17° from the normal to the ab plane and 54 along b, with a harmonic mean of 14.3. Their density-of-states mass, with all bands and valleys, is 9.07 mₑ. At the edge's own wavevector, the next band lies 0.07 eV lower. Among the states within 0.1 eV of the edge, that vertical distance falls to zero."]}, "run_times": {"this_property": ["r²SCAN single point with band energies, 6 runs (52 atoms, 18 k-points): from 11 s (bands at 1 k-point) to 2.9 min (bands at 320 k-points) on 16 vCPUs (AMD EPYC), summing to 10 min.", "BoltzTraP2, band interpolation and Boltzmann transport (52 atoms, 14 bands, 333 irreducible k-points): 7 s on 4 vCPUs (Intel Xeon).", "Together these used 2.7 vCPU-hours."]}}